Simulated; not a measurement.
{"what": "the S 2p, Si 2p and O 1s XPS lines at a defect", "defect": "a dangling bond on Si, backed by one Ge, one O and one Si", "passivant": "S", "place": "0.6 Å into the Si₀.₇₅Ge₀.₂₅ from interface 1, the upper (001) face of Si₀.₇₅Ge₀.₂₅ under SiO₂", "stack": "HfO₂/SiO₂ on Si₀.₇₅Ge₀.₂₅(001)", "series": ["XPS lines: one dangling bond's passivants (at H102, a dangling bond on Si, backed by one Ge, one O and one Si) in a stack of HfO₂/SiO₂ on Si₀.₇₅Ge₀.₂₅(001), by the passivant", "XPS lines: S on the dangling bonds in a stack of HfO₂/SiO₂ on Si₀.₇₅Ge₀.₂₅(001)"], "model": "The clean cell has 289 atoms and is 10.9 × 10.9 Å in the plane. It repeats 16 Å of Si₀.₇₅Ge₀.₂₅, 6 Å of amorphous SiO₂, 10 Å of amorphous HfO₂ and 6 Å of amorphous SiO₂, with no vacuum. The cell is a periodic stack of 16 Å of Si₀.₇₅Ge₀.₂₅(001), at Si's r²SCAN lattice in the plane, and 10 Å of amorphous HfO₂, of about 9.5 g/cm³, with 6 Å of amorphous SiO₂ between them on each side. The alloy is ordered, and its outermost plane on each face is all Si. The channel's two faces have 24 Si–O and 4 Si–H bonds, and 2 Si–Si between their own atoms. The film has just enough oxygen to close every shell. The learned potentials NEP89 and PET-MAD melted the film and cooled it over about 160 ps, with restraints that kept the faces' chosen bonds, the layers and a small dipole, and kept it from crystallising. It was chosen from several such quenches for a clean gap and a weak field in the channel, in r²SCAN, as HfO₂/SiO₂ on Si(001), whose elements were then changed. r²SCAN made and undid 12 defects in it, to let it settle, and relaxed its atoms and its period. A real interface has many local structures, and this is only one model.", "method": "XPS binding energies by ΔSCF in VASP 6.6.1, with plane waves to 420 eV and PAW potentials, in the screened hybrid HSE06, the meta-GGA r²SCAN and the GGA PBEsol, each self-consistent. A binding energy is the total energy with one core electron taken from one atom, less the ground state's, with the atoms held. The valence electrons relax about the hole. The hole is spherical and has no spin, and the other core electrons are frozen, so there are no multiplets, spin–orbit splittings, satellites or widths. The structures were relaxed beforehand in our DFT code's HSE06. The runs have the one k-point (¼, ¼, ¼). The electron leaves the cell, and the hole's periodic images are removed by this study's own solution of Komsa and Pasquarello's model, with the layers' calculated optical permittivities. That leaves a lone hole at its nearest interface, with the thick layer on each side going on for ever, and with any layer of under 8.5 Å between them as it is. No layer has free carriers. The defect has the lowest form that a search found near its site, from starts that were built by rule or proposed by learned potentials. It's named as it was built, and its bonds show what it became. Only a few of the added and near atoms have a hole. Most near ones were picked for a bond to an added atom or for the largest change of their potential in our DFT code, so they aren't typical. Each charge has the spin that a search for lower electronic states found in our DFT code, and keeps it with the hole. Of the charges that stayed at the defect, those given are up to three that HSE06 has lowest as the Fermi level crosses the gap of Si₀.₇₅Ge₀.₂₅, with the one at its top, and the neutral one of a bare O vacancy. None under −4 was tried, and those over +4 only for some impurities and added protons. The defect's own images are removed by that model too, with static permittivities, and its cell is lined up with the clean stack at the far atoms. The PAW files are Ge_d_GW, H, Hf_sv_GW, O, S_GW and Si_GW. VASP's warning from BRMIX comes once, as a charged cell's run starts from neutral atoms' densities, and is harmless there. Where mixing didn't settle, a run went on by direct minimisation, and any error from FEXCP is that first try's.", "known_errors": "Against measurements, this study's HSE06 values (r²SCAN's at metals) were off on average by 0.32 eV (28.4%) in 55 shifts of atoms at interfaces or defects (with the right sign in 50 of the 51 of 0.3 eV or more), 0.33 eV (12.1%) in 16 shifts between layers (with the right sign in 16 of the 16 of 0.3 eV or more) and 0.42 eV (42% of a typical shift of 1 eV) in 38 lines counted from another element's or from a metal's Fermi level. Our marks are 25% with nine right signs in ten for each of the first two groups, and 0.5 eV for the third. By those, the first misses. Without GeO₂'s values, whose miss led us to change Ge's PAW file, the first group was 0.29 eV (26.6%) off, and the first misses. 49 more measured values have no calculated one. A measured peak's assignment to a bonding is itself often inferred, and some were measured on another shell, as Ga's and Ge's 3d. Of the shifts in the first two groups, Si's 36 were 0.20 eV (10.8%) off; O's 12 were 0.50 eV (32.1%) off. As a test of the frozen core, HSE06's shifts between gas molecules were set against all-electron ΔSCF in PySCF: S 2p was, on average over 2 shifts, 0.52 eV (7%) too large; Si 2p was, on average over 5 shifts, 0.26 eV (12%) too large; O 1s was, on average over 15 shifts, 0.02 eV (1%) off. In r²SCAN, a cell of twice the area moved six shifts in three clean stacks by up to 0.04 eV (4% of a shift of 1 eV), and a 4 × 4 mesh of k-points by up to 0.01. A shift between two layers includes this model's interface dipole. Its error can only be judged from the band offsets, which have the functional's own error too. In our DFT code's HSE06 its barrier for holes from amorphous HfO₂ into amorphous SiO₂, as a mean over its interfaces, is 0.54 eV (53%) under the median of 2 laboratories' measurements. Over this study's defects the size checks average 0.02, 0.03 and 0.07 eV at charges 0, ±1 and ±2 (about 9, 3 and 6% of the initial-state changes), though far-reaching forms have none. At ±3 and ±4, where few have one, the correction for the defect's images averages 0.4 eV (25%). No higher charge has one, so those are the least sure. ", "notes": ["With the defect in charge +1, the defect has rebonded, and left the site at which it was built.", "A hole and its periodic images can pull an empty level under the filled ones, and the lowest state then has electrons in that level, which sudden photoemission need not put there. Where that happened or was likely, or the run didn't settle, the value is instead that of the state which direct minimisation reaches from the ground state's orbitals, with no empty bands, of which VASP warns. That is so in r²SCAN and PBEsol for O212 in the clean stack, O247 in the clean stack and O142 in the clean stack."], "conventions": "A shift is positive where the binding energy is higher, and counts from a layer's mean line in the clean stack: Si 2p from that of the Si₀.₇₅Ge₀.₂₅ and O 1s from that of the amorphous SiO₂ between interfaces 1 and 2. A mean line is that of the layer's regular inner atoms, with their mean initial state and the mean screening of up to three of them. A shift's initial-state part is that of the core's Kohn–Sham level in the ground state, and its final-state part is the rest, which comes from how the hole is screened. Each binding energy is calculated as a difference from the same line in a gas, and put on an absolute scale by the measured S 2p₃/₂ at 170.2 eV in H₂S (as given in Jolly, Lawrence Berkeley Laboratory report LBL-2565, 1974), Si 2p at 107.3 eV in SiH₄ (as given in Ozaki, arXiv:1607.05544, 2016) and O 1s at 539.9 eV in H₂O (as given in Huang, J. Chem. Theory Comput., 20, 7990, 2024). A shift uses no measured value. The valence edge of Si₀.₇₅Ge₀.₂₅ is its bulk's, at the layer's middle in the clean stack, in each functional's own bands, and a crystal's includes spin–orbit coupling. Its distance from this cell's last filled level is our DFT code's, with r²SCAN's for PBEsol. A measurement from the Fermi level is higher by that level's height over the edge. An IAO charge is an atom's charge in our DFT code's intrinsic atomic orbitals, in HSE06, without the hole. Atoms keep their numbers in the clean stack. A depth counts from the plane that divides two layers, which an interface's own atoms can lie on either side of. Interface 1 is the upper (001) face of Si₀.₇₅Ge₀.₂₅ under SiO₂. Interface 2 is the first interface of SiO₂ with HfO₂. Interface 3 is the second interface of SiO₂ with HfO₂. Interface 4 is the lower (001) face of Si₀.₇₅Ge₀.₂₅ under SiO₂. Added atoms follow the last. A change is an atom's binding energy with the defect, less its own in the clean stack. Places in Å count from the defect's centre, with z across the layers. In the model of the images the defect is three Gaussian charges of either sign, at that centre and 4 Å above and below it, which add up to its own and are fitted to the far atoms' levels.", "mean_lines_of_the_clean_stack": [{"line": "Si 2p", "layer": "Si₀.₇₅Ge₀.₂₅", "inner_atoms": 48, "of_which_a_hole_counts_in_the_mean": 1, "shift_eV": "the zero", "Si 2p binding energy from the valence edge of Si₀.₇₅Ge₀.₂₅, eV": {"HSE06": 99.41, "r²SCAN": 99.54, "PBEsol": 99.83}, "standard_deviation_of_their_initial_state_shifts_in_PBEsol_eV": 0.08, "slope_of_the_layer's_initial_state_shifts_along_z_in_PBEsol_eV_per_nm": 0.04, "part of the line that is screening by the other layers, in the continuum model, eV": 0.02}, {"line": "Si 2p", "layer": "amorphous SiO₂ between interfaces 1 and 2", "inner_atoms": 9, "of_which_a_hole_counts_in_the_mean": 3, "shift_eV": {"HSE06": 3.74, "r²SCAN": 3.82, "PBEsol": 3.44}, "Si 2p binding energy from the valence edge of Si₀.₇₅Ge₀.₂₅, eV": {"HSE06": 103.14, "r²SCAN": 103.36, "PBEsol": 103.27}, "standard_deviation_of_their_initial_state_shifts_in_PBEsol_eV": 0.21, "slope_of_the_layer's_initial_state_shifts_along_z_in_PBEsol_eV_per_nm": -0.34, "part of the line that is screening by the other layers, in the continuum model, eV": -0.55}, {"line": "O 1s", "layer": "amorphous SiO₂ between interfaces 1 and 2", "inner_atoms": 14, "of_which_a_hole_counts_in_the_mean": 3, "shift_eV": "the zero", "O 1s binding energy from the valence edge of Si₀.₇₅Ge₀.₂₅, eV": {"HSE06": 532.23, "r²SCAN": 532.53, "PBEsol": 532.67}, "standard_deviation_of_their_initial_state_shifts_in_PBEsol_eV": 0.16, "slope_of_the_layer's_initial_state_shifts_along_z_in_PBEsol_eV_per_nm": -0.34, "part of the line that is screening by the other layers, in the continuum model, eV": -0.55}, {"line": "O 1s", "layer": "amorphous HfO₂", "inner_atoms": 27, "of_which_a_hole_counts_in_the_mean": 3, "shift_eV": {"HSE06": -1.34, "r²SCAN": -1.39, "PBEsol": -1.31}, "O 1s binding energy from the valence edge of Si₀.₇₅Ge₀.₂₅, eV": {"HSE06": 530.89, "r²SCAN": 531.14, "PBEsol": 531.36}, "standard_deviation_of_their_initial_state_shifts_in_PBEsol_eV": 0.23, "slope_of_the_layer's_initial_state_shifts_along_z_in_PBEsol_eV_per_nm": 0.02, "part of the line that is screening by the other layers, in the continuum model, eV": 0.01}, {"line": "Si 2p", "layer": "amorphous SiO₂ between interfaces 3 and 4", "inner_atoms": 8, "of_which_a_hole_counts_in_the_mean": 3, "shift_eV": {"HSE06": 3.93, "r²SCAN": 4.02, "PBEsol": 3.61}, "Si 2p binding energy from the valence edge of Si₀.₇₅Ge₀.₂₅, eV": {"HSE06": 103.34, "r²SCAN": 103.55, "PBEsol": 103.44}, "standard_deviation_of_their_initial_state_shifts_in_PBEsol_eV": 0.53, "slope_of_the_layer's_initial_state_shifts_along_z_in_PBEsol_eV_per_nm": -0.11, "part of the line that is screening by the other layers, in the continuum model, eV": -0.56}, {"line": "O 1s", "layer": "amorphous SiO₂ between interfaces 3 and 4", "inner_atoms": 16, "of_which_a_hole_counts_in_the_mean": 3, "shift_eV": {"HSE06": 0.05, "r²SCAN": 0.04, "PBEsol": 0.03}, "O 1s binding energy from the valence edge of Si₀.₇₅Ge₀.₂₅, eV": {"HSE06": 532.28, "r²SCAN": 532.57, "PBEsol": 532.7}, "standard_deviation_of_their_initial_state_shifts_in_PBEsol_eV": 0.33, "slope_of_the_layer's_initial_state_shifts_along_z_in_PBEsol_eV_per_nm": -0.11, "part of the line that is screening by the other layers, in the continuum model, eV": -0.55}], "the_same_atoms_in_the_clean_stack": [{"atom": "Si91", "place": "0.6 Å into the Si₀.₇₅Ge₀.₂₅ from interface 1", "bonds_angstrom": {"H102": 1.477, "O97": 1.66, "Si88": 2.32, "Ge81": 2.339}, "iao_charge": 0.69, "Si 2p shift, eV": {"HSE06": 0.95, "r²SCAN": 1.0, "PBEsol": 0.85}, "parts_of_PBEsol's_shift_eV": {"initial_state": 0.25, "final_state": 0.6}}, {"atom": "O129", "place": "2.3 Å into the amorphous SiO₂ from interface 1", "bonds_angstrom": {"Si175": 1.618, "Si217": 1.627}, "bond_angles_degrees": [149], "iao_charge": -0.93, "O 1s shift, eV": {"HSE06": -0.11, "r²SCAN": -0.11, "PBEsol": -0.09}, "parts_of_PBEsol's_shift_eV": {"initial_state": -0.03, "final_state": -0.06}}], "with_the_defect": [{"charge": "+1", "net_spin_moment_mu_B": 0, "Fermi levels at which our DFT code's HSE06 has it lowest of the charges that stayed at the defect, in eV over the valence edge of Si₀.₇₅Ge₀.₂₅ where that layer comes nearest, in a gap of 0.91 eV": [0.0, 0.32], "place": "at interface 1", "new_bonds_angstrom": {"Ge81–S290": 2.32, "Si91–O129": 1.89, "Si91–S290": 2.06}, "broken_bonds_angstrom": {"Ge81–Si91": 3.26}, "atoms_with_a_hole": [{"atom": "S290", "which": "added", "place": "0.1 Å into the Si₀.₇₅Ge₀.₂₅ from interface 1", "bonds_angstrom": {"Si91": 2.058, "Ge81": 2.315}, "bond_angles_degrees": [96], "iao_charge": -0.36, "S 2p₃/₂ binding energy from the valence edge of Si₀.₇₅Ge₀.₂₅, eV": {"HSE06": 161.91, "r²SCAN": 162.08, "PBEsol": 162.26}}, {"atom": "Si91", "which": "bonded to the added S", "place": "at interface 1", "bonds_angstrom": {"O97": 1.614, "O129": 1.892, "S290": 2.058, "Si88": 2.35}, "iao_charge": 1.06, "Si 2p shift, eV": {"HSE06": 3.0, "r²SCAN": 2.87, "PBEsol": 2.52}, "parts_of_PBEsol's_shift_eV": {"initial_state": 2.09, "final_state": 0.43}, "change_eV": {"HSE06": 2.06, "r²SCAN": 1.87, "PBEsol": 1.67}, "parts_of_PBEsol's_change_eV": {"initial_state": 1.84, "final_state": -0.17}}, {"atom": "O129", "which": "2.3 Å from the defect's centre", "place": "1.9 Å into the amorphous SiO₂ from interface 1", "bonds_angstrom": {"Si175": 1.768, "Si217": 1.791, "Si91": 1.892}, "bond_angles_degrees": [112, 120, 128], "iao_charge": -0.83, "O 1s shift, eV": {"HSE06": 1.71, "r²SCAN": 1.65, "PBEsol": 1.5}, "parts_of_PBEsol's_shift_eV": {"initial_state": 2.42, "final_state": -0.92}, "change_eV": {"HSE06": 1.82, "r²SCAN": 1.75, "PBEsol": 1.59}, "parts_of_PBEsol's_change_eV": {"initial_state": 2.45, "final_state": -0.86}}], "near_atoms_angstrom": {"Si91": [-1.02, -0.07, 0.07], "S290": [1.02, 0.07, -0.07], "O97": [-1.69, -1.54, 0.07], "O129": [-1.3, 0.28, 1.91], "Ge81": [1.25, -1.42, -1.83], "Si88": [-1.82, 1.34, -1.63], "O272": [0.5, -1.73, 2.44], "Si217": [-0.95, -1.16, 2.92], "Si175": [-1.61, 1.93, 2.45], "O101": [2.63, -2.43, 0.85], "O107": [-2.54, 2.55, 1.29], "O103": [2.01, 3.12, 1.03], "Si90": [2.18, -3.13, -0.53], "Si119": [2.07, -2.27, 2.35], "Si94": [-2.81, -2.65, -0.46], "Si76": [2.54, 0.03, -3.15], "Si96": [-3.3, 2.37, -0.18], "O237": [-2.28, -2.07, 2.77], "Si84": [3.73, 1.41, -1.63]}, "PBEsol's initial-state changes of the near atoms' lines, with no hole, eV": {"Si91 2p": 1.84, "O97 1s": 0.75, "O129 1s": 2.45, "Ge81 2p": 0.84, "Si88 2p": 0.53, "O272 1s": 0.62, "Si217 2p": 1.0, "Si175 2p": 1.04, "O101 1s": 0.29, "O107 1s": 0.63, "O103 1s": 0.27, "Si90 2p": 0.22, "Si119 2p": 0.41, "Si94 2p": 0.43, "Si76 2p": 0.17, "Si96 2p": 0.27, "O237 1s": 0.66, "Si84 2p": 0.19}}, {"charge": "−1", "net_spin_moment_mu_B": 0, "Fermi levels at which our DFT code's HSE06 has it lowest of the charges that stayed at the defect, in eV over the valence edge of Si₀.₇₅Ge₀.₂₅ where that layer comes nearest, in a gap of 0.91 eV": [0.32, 0.91], "place": "0.2 Å into the Si₀.₇₅Ge₀.₂₅ from interface 1", "new_bonds_angstrom": {"Si91–S290": 2.04}, "atoms_with_a_hole": [{"atom": "S290", "which": "added", "place": "0.4 Å into the amorphous SiO₂ from interface 1", "bonds_angstrom": {"Si91": 2.04}, "iao_charge": -0.67, "S 2p₃/₂ binding energy from the valence edge of Si₀.₇₅Ge₀.₂₅, eV": {"HSE06": 159.21, "r²SCAN": 159.5, "PBEsol": 159.88}}, {"atom": "Si91", "which": "bonded to the added S", "place": "0.7 Å into the Si₀.₇₅Ge₀.₂₅ from interface 1", "bonds_angstrom": {"O97": 1.692, "S290": 2.04, "Si88": 2.306, "Ge81": 2.321}, "iao_charge": 0.75, "Si 2p shift, eV": {"HSE06": 0.27, "r²SCAN": 0.33, "PBEsol": 0.24}, "parts_of_PBEsol's_shift_eV": {"initial_state": -0.2, "final_state": 0.44}, "change_eV": {"HSE06": -0.68, "r²SCAN": -0.67, "PBEsol": -0.61}, "parts_of_PBEsol's_change_eV": {"initial_state": -0.45, "final_state": -0.16}}, {"atom": "O129", "which": "3.0 Å from the defect's centre", "place": "2.4 Å into the amorphous SiO₂ from interface 1", "bonds_angstrom": {"Si175": 1.614, "Si217": 1.619}, "bond_angles_degrees": [152], "iao_charge": -0.92, "O 1s shift, eV": {"HSE06": -0.6, "r²SCAN": -0.57, "PBEsol": -0.53}, "parts_of_PBEsol's_shift_eV": {"initial_state": -0.41, "final_state": -0.12}, "change_eV": {"HSE06": -0.49, "r²SCAN": -0.46, "PBEsol": -0.44}, "parts_of_PBEsol's_change_eV": {"initial_state": -0.38, "final_state": -0.06}}], "near_atoms_angstrom": {"S290": [0.69, 0.54, 0.53], "Si91": [-0.69, -0.54, -0.53], "O97": [-1.8, -1.64, 0.11], "Ge81": [0.75, -1.78, -1.86], "Si88": [-1.96, 1.03, -1.64], "O129": [-1.65, 0.14, 2.54], "O272": [0.26, -1.86, 2.59], "O101": [2.28, -2.54, 0.89], "Si217": [-1.17, -1.29, 3.13], "Si175": [-1.85, 1.74, 2.67], "O205": [-0.46, 2.54, 2.75], "Si90": [1.84, -3.3, -0.47], "O103": [1.82, 3.12, 1.24], "Si119": [1.8, -2.39, 2.42], "Si84": [3.39, 1.11, -1.44], "Si92": [2.46, 2.99, -0.29], "Si94": [-2.92, -2.75, -0.36], "Si275": [0.49, 3.64, 2.03], "Ge80": [-3.37, -0.31, -3.03]}, "PBEsol's initial-state changes of the near atoms' lines, with no hole, eV": {"Si91 2p": -0.45, "O97 1s": -0.44, "Ge81 2p": -0.48, "Si88 2p": -0.48, "O129 1s": -0.38, "O272 1s": -0.39, "O101 1s": -0.34, "Si217 2p": -0.27, "Si175 2p": -0.3, "O205 1s": -0.41, "Si90 2p": -0.32, "O103 1s": -0.49, "Si119 2p": -0.3, "Si84 2p": -0.25, "Si92 2p": -0.35, "Si94 2p": -0.23, "Si275 2p": -0.35, "Ge80 2p": -0.32}}], "agreement_of_the_functionals_on_the_changes": {"margin": 0.1, "all methods": {"on_each_atom's_sign": {"agree": 4, "disagree": 0}, "on_each_pair's_order": {"agree": 5, "disagree": 0, "too_close_to_tell": 1}}, "r²SCAN against HSE06": {"on_each_atom's_sign": {"agree": 4, "disagree": 0}, "on_each_pair's_order": {"agree": 6, "disagree": 0}, "mean_difference": -0.055, "mean_absolute_difference_as_percent_of_the_mean_size": 5.9, "mean_absolute_difference_in_changes_between_atoms_as_percent_of_their_mean_size": 7.0}, "PBEsol against HSE06": {"on_each_atom's_sign": {"agree": 4, "disagree": 0}, "on_each_pair's_order": {"agree": 5, "disagree": 0, "too_close_to_tell": 1}, "mean_difference": -0.125, "mean_absolute_difference_as_percent_of_the_mean_size": 14.7, "mean_absolute_difference_in_changes_between_atoms_as_percent_of_their_mean_size": 15.8}}, "median minutes for one hole on 32 CPUs, with each functional starting from the last one's orbitals": {"PBEsol": 13.9, "r²SCAN": 11.2, "HSE06": 70.4}, "run_times": ["single points of the ground state in VASP, in PBEsol, then r²SCAN, then HSE06, 3 runs (289 atoms): 5,301 to 6,951 s each on 32 vCPUs (AMD EPYC).", "single points with a core hole in VASP, in PBEsol, then r²SCAN, then HSE06, 24 runs (289 atoms): 3,864 to 10,759 s each on 32 vCPUs (AMD EPYC, Intel Xeon).", "single points with a core hole and no empty bands in VASP, from PBEsol's ground state, in PBEsol, then r²SCAN, 3 runs (289 atoms): 1,570 to 3,064 s each on 32 vCPUs (AMD EPYC, Intel Xeon)."]}